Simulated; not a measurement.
{"formula": "Ca2YNbO6", "space_group": "Pc", "property": "orbital make-up of the electronic states", "method": {"name": "r²SCAN, with Löwdin's projections of the states", "program": "our DFT code", "known_error": "In our tests on 61 crystals, our DFT code and VASP agreed within 0.05 eV on a centre and 1 point on a share nine times in ten, but another choice of orbitals often changes a share by 10 to 60% of itself, and typically moves a centre by 0.1 eV, or by 0.3 for an early metal's d and 0.7 for a metal's p."}, "notes": ["Our DFT code projects the states on free atoms' orbitals, made orthogonal by Löwdin's method, and our own script averages over energy, so counts and shares are approximate.", "A shell's centre is the mean energy of the middle 80% of its filled states, over all its element's atoms, and its marks are the means around their 10% and 90% points. Its count includes its share of the bonds, so a formally empty shell has one too.", "What a shell has below the lowest energy that is counted, as in the 2s bands of N, O and F, is left out, so its count can be short.", "Energies are from the valence-band top, and states are counted down to −12 eV. A shell may have gaps between its marks, so its centre is a mean and needn't be a level. Weight in a distant band can pull a mark far out, and the centre too.", "The shares of the highest filled and the lowest empty state are means over any states that are degenerate with them. Those within 0.3 eV can differ, since a flatter band nearby can outweigh that state.", "The rest of the states lies in shells that aren't named, such as most elements' outer s, or in no orbital, as between the atoms. Most metals' empty p shells aren't projected on, so their neighbours' counts and shares take in part of that weight.", "The empty d shell of Ca is projected on for the shares, and not for the counts.", "The d shells of Ca and Y are wide enough to take in part of the neighbours' states, so their weight in the filled states can be too high.", "The remaining notes are on the crystal's structure and ground state.", "In a wide-gap oxide of Ti, V, Nb, Ta, Mo or W, the gap in r²SCAN is typically 0 to 15% below the measured edge of absorption, by our tests."], "caution": "The crystal's structure or ground state is in some doubt; see the notes after the results.", "structure": {"cell": {"a": 5.54, "b": 5.837, "c": 9.735, "beta": 124.07}, "sites": [["Ca", "2a", 0, 0.1966, 0], ["Ca", "2a", 0.2326, 0.2496, 0.7476], ["Y", "2a", 0.4554, 0.3074, 0.4831], ["Nb", "2a", 0.7357, 0.2421, 0.2506], ["O", "2a", 0.0032, 0.4867, 0.8366], ["O", "2a", 0.0937, 0.067, 0.3165], ["O", "2a", 0.3945, 0.4101, 0.2111], ["O", "2a", 0.515, 0.0568, 0.6774], ["O", "2a", 0.6236, 0.3193, 0.0247], ["O", "2a", 0.8294, 0.1813, 0.4822]], "relaxed_in": "r²SCAN", "starting_structure": "a guess, made by putting other elements into another crystal's structure, and relaxing or resizing it with learned potentials"}, "values": {"filled_shells": {"Y 4d": {"electrons_per_atom": 1.2, "centre_eV": -2.17, "lower_mark_eV": -3.5, "upper_mark_eV": -0.7}, "Nb 4d": {"electrons_per_atom": 2.5, "centre_eV": -3.2, "lower_mark_eV": -3.6, "upper_mark_eV": -2.3}, "O 2p": {"electrons_per_atom": 5.1, "centre_eV": -1.56, "lower_mark_eV": -3.3, "upper_mark_eV": -0.3}}, "shares_within_0.3_eV_of_the_valence_band_top_percent": {"O 2p": 95, "Ca 3d": 2, "Y 4d": 1, "the rest": 2}, "shares_within_0.3_eV_of_the_conduction_band_bottom_percent": {"Nb 4d": 65, "O 2p": 18, "Ca 3d": 7, "Y 4d": 6, "the rest": 5}, "shares_of_the_highest_filled_state_percent": {"O 2p": 96, "Ca 3d": 1, "Y 4d": 1, "the rest": 2}, "shares_of_the_lowest_empty_state_percent": {"Nb 4d": 67, "O 2p": 13, "Ca 3d": 8, "Y 4d": 8, "the rest": 4}}, "ground_state": {"method": "r²SCAN", "program": "our DFT code", "energy_above_hull_meV_per_atom": 21, "magnetic_order": "none"}, "notes_on_the_results": {"notes": ["The remaining notes are on the crystal's structure and ground state.", "Another structure of this formula, one from the Materials Project in space group P2_1/c, lies 11 meV per atom below the crystal."]}, "run_times": {"this_property": ["Our DFT code, r²SCAN single point with density of states, 2 runs (20 atoms, 75 k-points, 700-point k-mesh for the density of states): 62 to 66 s each on 16 vCPUs (AMD EPYC).", "Of these, the runs added for the analysis of the shells (methods run: r²SCAN) used 18 vCPU-minutes.", "Of these, the runs added for the analysis of the band edges (methods run: r²SCAN) used 17 vCPU-minutes.", "A calculation may also rest on runs that weren't added for it."]}}